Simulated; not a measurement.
{"material": "amorphous SiO₂/largely crystalline HfO₂ with an oxide layer of 50% Ba and 50% Nb", "family": "dipole layers between amorphous silica and largely crystalline hafnia", "design": {"dopant": "Ba", "codopant": "Nb", "share": 50}, "added_cations_1e14_per_cm2": {"Ba": 3.63, "Nb": 3.63}, "method": "Learned potentials made this structure. NEP89 quenched the two films, and PET-MAD relaxed them, and then, with every mass set to 25 u, melted the middle of the stack at 5000 K, held it at 3200 K for 4.5 ps, cooled it to 1400 K in 9 ps and then to 100 K, and relaxed it. r²SCAN at 500 eV (PAW, Γ point, dipole correction) then relaxed it for up to 12 steps, towards 0.12 eV/Å. Atoms tagged 0 stayed where the potentials put them, and those tagged 2 moved as one body. The undoped stacks' and crystalline oxides' values were calculated beforehand in the DFT code, with the same PAW files. A threshold shift is the vacuum step of a blank, which is the same stack with a layer of HfO₂, less this stack's.", "check_against_measurements": "This method missed its check: for six elements, differences between mean shifts were 0.32 V off, where 0.25 was allowed and predicting no change gives 0.44. That supports a large change's direction, and not its size. The other quantities are unchecked. No measured shift was compared for Ba. No measured shift was compared for Nb.", "limits": "There is no silicon channel, gate metal or fixed charge, and the layer was put at the interface by hand. The potentials have no explicit long-range electrostatics. PET-MAD's energies favour large dipoles more than r²SCAN's do, so it probably exaggerates differences between layers. The slab's free faces can set its gap. The melt's height is fixed by an assumed volume for each oxide, which the added thickness mostly repeats.", "note": "This is one small glass. Its step scatters from glass to glass by 0.6 to 1.2 V, depending on the layer, so only the mean of many is a prediction. A state's shares are as the DFT code divides it among the atoms, and another division would give other shares.", "zero_of_the_shifts": "The blank only adds HfO₂ to HfO₂, which should shift nothing, yet its vacuum step lies 0.26 ± 0.05 V from that of the stack with no layer, for an unknown cause. So the zero of these shifts is unsure by about that much, and those from the blank were mostly more negative than the measured ones.", "threshold_shift_of_all_cells_V": {"mean": -0.804, "standard_error": 0.074, "cells": 128, "mean_from_the_stack_with_no_layer": -0.539}, "r2SCAN": {"vacuum_step_hafnia_less_silica_eV": -2.008, "slab_gap_eV": 2.98, "highest_filled_state_shares": {"O": 0.94, "Si": 0.04, "Hf": 0.0, "Ba": 0.02, "Nb": 0.0}, "lowest_empty_state_shares": {"O": 0.32, "Si": 0.0, "Hf": 0.04, "Ba": 0.01, "Nb": 0.63}, "threshold_shift_V": 0.364, "largest_force_left_eV_per_angstrom": 0.108, "dopants": {"Ba": {"effective_coordination_number": 6.89, "oxygen_bond_angstrom": 2.81, "share_of_its_oxygens_on_Si": 0.4, "share_of_its_oxygens_on_Hf": 0.52}, "Nb": {"effective_coordination_number": 5.25, "oxygen_bond_angstrom": 1.967, "share_of_its_oxygens_on_Si": 0.33, "share_of_its_oxygens_on_Hf": 0.44}}, "Si_O_Si_bridges": 43, "oxygens_on_one_Si": 10, "O_O_bonds": 0}, "structure_from_the_learned_potentials": {"cell_angstrom": [10.5, 10.5, 29.0], "elements": "O Si Si O O Si Si O O Si O O Si O O O O O Si O O O O O O O O O Si O O Si O O O Si Si O O O Si O O O Si O O Si O O Si Si Si O Si O O O O Si O O Si Si Si O Si Si O O O O O O Hf O Hf Hf O O O O Hf Hf O Hf O O O O O O Hf Hf O O Hf Hf O O Hf O O Hf Hf O O O O Hf Hf O O Hf O O Hf O O O O O Hf O O Hf O Hf O Hf O O O O Hf O O O Hf O O O O Hf O Ba O O Ba Ba O Nb O Nb O O O Nb O O O O O Ba Nb O", "tags": "0111010000010110100011110101010100000000111101111010001110010101110110011122112221212211122212112211221222211112112111221212121112222212112211211111111111111111111111", "positions_angstrom": [[0.079, 10.281, 7.442], [7.044, 1.232, 12.919], [7.016, 5.84, 10.565], [1.168, 3.517, 9.553], [1.404, 2.57, 7.239], [6.847, 3.207, 8.952], [5.028, 10.358, 6.807], [2.867, 2.865, 5.128], [10.083, 4.404, 7.462], [9.795, 4.608, 5.851], [2.537, 8.238, 8.211], [5.659, 1.758, 12.194], [1.362, 2.436, 5.617], [8.781, 8.367, 11.592], [4.242, 0.251, 10.634], [9.0, 10.304, 5.283], [8.19, 5.584, 11.672], [5.268, 10.115, 8.386], [1.043, 3.939, 8.038], [8.203, 4.44, 5.499], [8.637, 9.211, 8.99], [5.608, 6.066, 11.38], [8.26, 2.803, 9.741], [0.751, 8.99, 9.926], [4.459, 1.349, 6.503], [0.211, 2.433, 11.557], [0.972, 0.906, 5.227], [4.549, 8.131, 10.055], [0.024, 10.211, 5.805], [1.592, 4.625, 11.854], [4.045, 9.175, 6.274], [4.636, 1.81, 10.899], [6.815, 3.069, 7.283], [0.403, 8.743, 5.284], [2.076, 5.134, 7.644], [9.358, 0.05, 8.495], [3.682, 5.298, 7.865], [0.218, 3.483, 5.09], [10.279, 6.094, 5.401], [7.656, 1.917, 5.164], [4.29, 6.639, 10.615], [0.527, 6.986, 12.441], [7.274, 2.2, 14.224], [3.123, 2.523, 11.134], [0.621, 7.326, 6.024], [3.95, 5.539, 9.452], [8.38, 1.466, 11.984], [5.155, 9.612, 9.905], [6.629, 9.604, 10.589], [2.228, 7.192, 5.813], [9.27, 2.017, 10.747], [4.264, 2.882, 5.974], [7.805, 0.562, 6.028], [8.265, 0.832, 7.574], [1.503, 10.176, 16.717], [5.551, 2.437, 9.669], [6.76, 4.755, 9.392], [6.435, 10.212, 6.024], [4.238, 3.925, 7.232], [1.529, 6.217, 11.436], [4.31, 6.599, 7.112], [1.157, 6.438, 9.87], [3.308, 7.849, 6.822], [1.616, 3.226, 11.056], [1.108, 7.829, 8.924], [9.862, 0.853, 9.805], [7.058, 3.302, 5.712], [7.898, 8.6, 10.28], [3.057, 6.76, 11.659], [5.545, 3.432, 5.095], [0.199, 7.421, 7.608], [1.505, 0.531, 19.714], [7.081, 5.764, 18.16], [3.423, 7.405, 16.405], [4.088, 3.954, 22.384], [0.206, 3.956, 23.859], [5.628, 9.143, 19.786], [4.074, 9.308, 16.169], [5.503, 5.708, 21.901], [2.974, 5.703, 22.096], [2.648, 0.452, 23.907], [8.003, 7.93, 16.511], [6.751, 2.202, 23.485], [0.418, 5.752, 19.755], [8.225, 5.704, 22.096], [6.752, 9.202, 23.485], [2.854, 0.565, 16.986], [1.678, 8.978, 17.876], [9.588, 5.741, 18.196], [7.897, 7.452, 23.908], [5.457, 3.956, 23.856], [5.501, 2.206, 21.899], [3.096, 7.413, 18.475], [1.503, 9.201, 23.486], [7.297, 7.206, 13.863], [7.289, 9.55, 18.765], [1.502, 5.702, 23.487], [4.089, 7.454, 22.386], [6.837, 3.906, 19.869], [9.547, 4.031, 20.235], [1.502, 2.203, 23.484], [0.206, 0.456, 23.858], [6.833, 7.42, 20.036], [9.34, 3.953, 22.384], [9.338, 7.455, 22.385], [0.206, 7.458, 23.86], [0.252, 2.207, 21.901], [9.429, 8.472, 14.196], [9.462, 0.487, 20.156], [8.255, 7.546, 18.581], [5.755, 5.692, 19.791], [2.975, 9.202, 22.096], [2.554, 1.998, 14.557], [8.316, 4.038, 18.49], [7.898, 0.452, 23.907], [9.656, 2.363, 18.197], [8.716, 0.382, 18.031], [1.54, 3.823, 19.788], [2.647, 7.45, 23.909], [2.974, 2.205, 22.095], [0.106, 0.447, 16.702], [8.224, 9.204, 22.096], [3.046, 4.144, 18.527], [2.648, 3.952, 23.91], [1.617, 7.527, 19.977], [9.338, 0.454, 22.383], [7.003, 1.794, 18.256], [5.524, 2.275, 19.668], [4.521, 8.982, 18.11], [4.087, 0.454, 22.384], [5.456, 0.458, 23.857], [0.253, 5.708, 21.902], [8.224, 2.204, 22.094], [5.456, 7.457, 23.86], [0.546, 9.257, 19.77], [0.253, 9.207, 21.9], [4.809, 0.461, 20.223], [9.572, 7.393, 20.237], [6.753, 5.702, 23.486], [5.503, 9.206, 21.902], [4.381, 5.699, 18.279], [4.321, 7.447, 20.213], [7.898, 3.952, 23.909], [0.363, 2.12, 19.84], [5.12, 0.797, 15.955], [10.476, 2.826, 15.373], [2.235, 3.408, 16.796], [9.612, 5.581, 14.268], [0.566, 7.134, 15.914], [0.531, 9.712, 12.151], [4.295, 2.579, 18.147], [3.55, 2.186, 16.018], [7.854, 3.525, 16.503], [9.016, 6.766, 13.025], [7.329, 7.186, 9.741], [5.688, 8.66, 15.268], [1.795, 5.818, 18.162], [6.696, 2.041, 16.046], [9.693, 9.055, 18.272], [7.854, 0.383, 16.15], [5.154, 3.297, 15.694], [2.016, 9.428, 15.349], [4.316, 3.99, 20.268], [5.831, 5.936, 15.807], [7.606, 8.854, 14.872], [7.139, 10.233, 13.506]]}, "structure_after_r2SCAN": {"cell_angstrom": [10.5, 10.5, 29.0], "elements": "O Si Si O O Si Si O O Si O O Si O O O O O Si O O O O O O O O O Si O O Si O O O Si Si O O O Si O O O Si O O Si O O Si Si Si O Si O O O O Si O O Si Si Si O Si Si O O O O O O Hf O Hf Hf O O O O Hf Hf O Hf O O O O O O Hf Hf O O Hf Hf O O Hf O O Hf Hf O O O O Hf Hf O O Hf O O Hf O O O O O Hf O O Hf O Hf O Hf O O O O Hf O O O Hf O O O O Hf O Ba O O Ba Ba O Nb O Nb O O O Nb O O O O O Ba Nb O", "tags": "0111010000010110100011110101010100000000111101111010001110010101110110011122112221212211122212112211221222211112112111221212121112222212112211211111111111111111111111", "positions_angstrom": [[0.079, 10.281, 7.442], [6.912, 1.452, 12.784], [6.893, 5.882, 10.448], [1.078, 3.571, 9.564], [1.404, 2.57, 7.239], [6.789, 3.238, 8.912], [5.028, 10.358, 6.807], [2.867, 2.865, 5.128], [10.083, 4.404, 7.462], [9.795, 4.608, 5.851], [2.537, 8.238, 8.211], [5.548, 1.994, 12.082], [1.362, 2.436, 5.617], [8.739, 8.35, 11.425], [4.204, 0.326, 10.613], [9.0, 10.304, 5.283], [8.084, 5.616, 11.519], [5.268, 10.115, 8.386], [1.043, 3.939, 8.038], [8.203, 4.44, 5.499], [8.609, 9.199, 8.9], [5.526, 6.093, 11.326], [8.218, 2.886, 9.676], [0.709, 9.063, 9.872], [4.459, 1.349, 6.503], [0.122, 2.516, 11.541], [0.972, 0.906, 5.227], [4.441, 8.208, 10.125], [0.024, 10.211, 5.805], [1.5, 4.688, 11.872], [4.045, 9.175, 6.274], [4.543, 1.906, 10.797], [6.815, 3.069, 7.283], [0.403, 8.743, 5.284], [2.076, 5.134, 7.644], [9.358, 0.05, 8.495], [3.682, 5.298, 7.865], [0.218, 3.483, 5.09], [10.279, 6.094, 5.401], [7.656, 1.917, 5.164], [4.192, 6.692, 10.62], [0.437, 7.047, 12.492], [7.144, 2.397, 14.085], [3.052, 2.615, 11.045], [0.621, 7.326, 6.024], [3.87, 5.593, 9.456], [8.307, 1.658, 11.947], [5.099, 9.659, 9.91], [6.595, 9.641, 10.534], [2.228, 7.192, 5.813], [9.212, 2.109, 10.689], [4.264, 2.882, 5.974], [7.805, 0.562, 6.028], [8.265, 0.832, 7.574], [1.09, 10.41, 16.202], [5.478, 2.462, 9.561], [6.636, 4.788, 9.3], [6.435, 10.212, 6.024], [4.238, 3.925, 7.232], [1.442, 6.29, 11.475], [4.31, 6.599, 7.112], [1.117, 6.514, 9.905], [3.308, 7.849, 6.822], [1.543, 3.295, 11.065], [1.091, 7.872, 8.917], [9.775, 0.873, 9.825], [7.058, 3.302, 5.712], [7.81, 8.613, 10.151], [2.992, 6.78, 11.715], [5.545, 3.432, 5.095], [0.199, 7.421, 7.608], [1.09, 0.819, 19.201], [6.709, 6.061, 17.784], [3.061, 7.625, 15.951], [3.687, 4.22, 21.922], [-0.195, 4.222, 23.396], [5.221, 9.409, 19.332], [3.706, 9.524, 15.663], [5.102, 5.974, 21.439], [2.573, 5.969, 21.634], [2.247, 0.718, 23.444], [7.465, 8.162, 16.21], [6.35, 2.468, 23.022], [0.047, 6.015, 19.3], [7.824, 5.97, 21.634], [6.351, 9.468, 23.022], [2.4, 0.86, 16.453], [1.302, 9.239, 17.38], [9.227, 6.003, 17.755], [7.496, 7.718, 23.446], [5.056, 4.222, 23.394], [5.1, 2.472, 21.436], [2.727, 7.695, 18.024], [1.102, 9.467, 23.023], [7.026, 7.321, 13.55], [6.93, 9.79, 18.423], [1.101, 5.968, 23.024], [3.688, 7.72, 21.923], [6.428, 4.129, 19.372], [9.165, 4.295, 19.788], [1.101, 2.469, 23.022], [-0.194, 0.722, 23.395], [6.407, 7.678, 19.645], [8.939, 4.219, 21.922], [8.938, 7.721, 21.922], [-0.195, 7.724, 23.398], [-0.149, 2.473, 21.438], [9.11, 8.576, 14.028], [9.075, 0.744, 19.717], [7.848, 7.82, 18.212], [5.355, 5.94, 19.341], [2.574, 9.468, 21.634], [2.096, 2.214, 13.965], [7.941, 4.364, 18.037], [7.497, 0.718, 23.444], [9.189, 2.6, 17.736], [8.338, 0.593, 17.585], [1.141, 4.052, 19.248], [2.246, 7.716, 23.446], [2.573, 2.471, 21.633], [-0.324, 0.654, 16.175], [7.823, 9.47, 21.634], [2.663, 4.396, 18.005], [2.247, 4.218, 23.447], [1.233, 7.805, 19.512], [8.937, 0.72, 21.921], [6.518, 1.89, 17.81], [5.087, 2.528, 19.2], [4.162, 9.238, 17.618], [3.686, 0.72, 21.921], [5.055, 0.724, 23.395], [-0.148, 5.974, 21.439], [7.824, 2.47, 21.632], [5.055, 7.723, 23.397], [0.169, 9.535, 19.307], [-0.148, 9.473, 21.438], [4.366, 0.719, 19.765], [9.195, 7.646, 19.807], [6.352, 5.968, 23.023], [5.102, 9.472, 21.439], [4.002, 5.955, 17.818], [3.914, 7.721, 19.752], [7.497, 4.218, 23.446], [-0.073, 2.393, 19.368], [4.666, 1.0, 15.45], [9.885, 3.032, 14.707], [1.891, 3.746, 16.219], [9.307, 5.614, 14.106], [0.485, 7.164, 15.438], [0.402, 9.801, 12.131], [3.974, 2.87, 17.596], [3.082, 2.441, 15.427], [7.217, 3.831, 16.204], [8.767, 6.861, 12.875], [7.168, 7.232, 9.618], [5.289, 8.854, 14.744], [1.44, 6.087, 17.73], [6.191, 2.207, 15.795], [9.314, 9.3, 17.838], [7.356, 0.491, 15.814], [4.73, 3.44, 15.082], [1.639, 9.648, 14.84], [3.892, 4.233, 19.788], [5.448, 6.066, 15.364], [7.249, 9.03, 14.564], [6.929, 10.412, 13.219]]}, "run_times": ["melt and quench of 2 cells with the learned potential PET-MAD, 64 runs (166 atoms): 2,887 to 5,037 s each on 4 vCPUs (AMD EPYC, Intel Xeon).", "r²SCAN relaxation, 128 runs (166 atoms): 111 to 1,310 s each on 16 vCPUs (AMD EPYC, Intel Xeon).", "HSE06 single point, 4 runs (166 atoms): 377 to 458 s each on 16 vCPUs (AMD EPYC)."]}